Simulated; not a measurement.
{"formula": "BaAl2(P2O7)2", "space_group": "P-1", "property": "relaxed structure and formation energy", "method": {"name": "r²SCAN", "program": "dft", "known_error": "On oxides and halides in our tests, it missed measured formation enthalpies by 0.07 eV per atom and volumes by 1% on average. Its competing phases and elements may have used any of our builds. Put on one zero, their energies agreed within 0.13 meV per atom in nine of ten, but about one magnetic run in fifty ended in another state."}, "notes": ["A learned potential took the relaxation's first steps, and DFT finished it. No distortion of lower symmetry was looked for, except any that an order of spins or orbitals brings, so the crystal may be unstable against one.", "The hull is built from a list of measured and predicted phases of these elements, in the same method. Most of those were relaxed by a learned potential and then loosely by DFT, which in a few left the potential's cell as it was.", "A label such as P1 counts that element's sites, in the structure's order.", "The formation energy is relative to bcc Ba, fcc Al, black P (measured enthalpies usually start from red P or else from white P, which lies higher) and O₂ molecules.", "Our list of phases has no other structure of this formula, so none was compared.", "The gap in r²SCAN is typically 20 to 30% too narrow, by our tests."], "structure": {"cell": {"a": 6.041, "b": 6.088, "c": 7.778, "alpha": 96.59, "beta": 102.3, "gamma": 104.67}, "sites": [["Ba", "1a", 0, 0, 0], ["Al", "2i", 0.3775, 0.6907, 0.2293], ["P", "2i", 0.1808, 0.4648, 0.8073], ["P", "2i", 0.4881, 0.2444, 0.3372], ["O", "2i", 0.0747, 0.6762, 0.2627], ["O", "2i", 0.2259, 0.6382, 0.9772], ["O", "2i", 0.2464, 0.6144, 0.6593], ["O", "2i", 0.3238, 0.3692, 0.2371], ["O", "2i", 0.3328, 0.3001, 0.8288], ["O", "2i", 0.4293, 0.0077, 0.2225], ["O", "2i", 0.4789, 0.2409, 0.5271]], "relaxed_in": "r²SCAN", "before_relaxation": {"source": "a guess, made by putting other elements into another crystal's structure, and relaxing or resizing it with learned potentials", "space_group": "P-1", "cell": {"a": 6.042, "b": 6.083, "c": 7.802, "alpha": 96.61, "beta": 102.23, "gamma": 104.61}, "sites": [["Ba", "1a", 0, 0, 0], ["Al", "2i", 0.3772, 0.6906, 0.2299], ["P", "2i", 0.1809, 0.4659, 0.8078], ["P", "2i", 0.4874, 0.244, 0.3373], ["O", "2i", 0.0743, 0.6749, 0.2635], ["O", "2i", 0.2249, 0.6375, 0.978], ["O", "2i", 0.2474, 0.6168, 0.6611], ["O", "2i", 0.323, 0.3689, 0.2376], ["O", "2i", 0.3327, 0.3006, 0.8286], ["O", "2i", 0.4284, 0.0071, 0.2227], ["O", "2i", 0.4795, 0.2417, 0.527]]}}, "values": {"formation_energy_eV_per_atom": -2.832, "energy_above_hull_meV_per_atom": 0, "cohesive_energy_eV_per_atom": 5.81, "band_gap_eV": 6.34, "gap_is_direct": false, "least_direct_gap_eV": 6.42, "density_g_per_cm3": 3.36, "volume_Å3_per_atom": 12.67, "magnetic_order": "none", "dimensions_of_bonding": 3, "is_polar": false, "nearest_neighbours_Å": {"P–O": 1.49, "Al–O": 1.86, "Ba–O": 2.75}, "neighbours": {"Ba": "10 O at 2.75 to 3.04 Å", "Al": "6 O at 1.86 to 1.93 Å [AlO₆ octahedron, angles 85 to 94°]", "P1 and P2": "4 O at 1.49 to 1.61 Å", "O1, O2, O4, O5 and O6": "1 P at 1.51 to 1.54 Å, 1 Al at 1.88 to 1.93 Å (P–O–Al 129 to 144°) and 1 Ba at 2.75 to 3.04 Å", "O3": "2 P at 1.60 and 1.61 Å (124° apart)", "O7": "1 P at 1.49 Å and 1 Al at 1.86 Å (P–O–Al 151°)"}, "shortest_distances_of_other_pairs_Å": {"Ba–P": 3.37, "Ba–Al": 3.63}, "lowest_mixture_of_other_formulas": [{"formula": "AlPO4", "space_group": "P3_221", "share_of_atoms": 0.571, "formation_energy_eV_per_atom": -2.86, "structure_is_from": "the Materials Project"}, {"formula": "BaP2O6", "space_group": "P2_1/c", "share_of_atoms": 0.429, "formation_energy_eV_per_atom": -2.737, "structure_is_from": "the Materials Project"}], "energy_above_that_mixture_meV_per_atom": -25}, "notes_on_the_results": {"notes": ["Through its 10 O, Ba shares faces with 2 Al, edges with 4 P, and corners with 4 Al and 2 P. Through its 6 O, Al shares a face with 1 Ba, and corners with 2 Ba and 6 P. Through its 4 O, P1 shares an edge with 1 Ba, and corners with 1 Ba, 3 Al and 1 P (P–O–P 124°). Through its 4 O, P2 shares an edge with 1 Ba, and corners with 3 Al and 1 P (P–O–P 124°).", "The relaxed crystal is itself among the listed phases, one built by analogy with a form of BaFe₂P₄O₁₄.", "No moments survive from a start with parallel spins.", "The band gap is indirect, from the zone-boundary point k = (0, 0.5, −0.5) to Γ. The least direct gap lies at Γ. Here k is in the reciprocal axes of the conventional cell."]}, "run_times": {"relaxation_and_ground_state": ["The learned potential PET-MAD, first guess at the structure, which DFT may not use (21 atoms): 10 s on 4 vCPUs (Intel Xeon).", "r²SCAN single point, 2 runs (21 atoms): 10 s (45 k-points, spin-polarised) and 13 s (144 k-points) on 16 vCPUs (AMD EPYC).", "r²SCAN relaxation (21 atoms, 45 k-points, 6 steps): 11 s on 16 vCPUs (AMD EPYC).", "r²SCAN single point with band energies, 2 runs (21 atoms, 45 k-points): 7 s (bands at 44 k-points) and 18 s (bands at 142 k-points) on 16 vCPUs (AMD EPYC).", "Together these used 16 vCPU-minutes."]}}